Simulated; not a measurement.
{"formula": "Cs2PbCeSe4", "space_group": "P2/m", "property": "orbital make-up of the electronic states", "method": {"name": "r²SCAN+rVV10, with Löwdin's projections of the states", "program": "our DFT code", "known_error": "In our tests on 61 crystals, our DFT code and VASP agreed within 0.05 eV on a centre and 1 point on a share nine times in ten, but another choice of orbitals often changes a share by 10 to 60% of itself, and typically moves a centre by 0.1 eV, or by 0.3 for an early metal's d and 0.7 for a metal's p."}, "notes": ["Our DFT code projects the states on free atoms' orbitals, made orthogonal by Löwdin's method, and our own script averages over energy, so counts and shares are approximate.", "A shell's centre is the mean energy of the middle 80% of its filled states, over all its element's atoms, and its marks are the means around their 10% and 90% points. Its count includes its share of the bonds, so a formally empty shell has one too.", "Energies are from the valence-band top, and states are counted down to −12 eV, or −17 for Cs 5p, Pb 6s, Pb 6p, Ce 5d and Se 4p. A shell may have gaps between its marks, so its centre is a mean and needn't be a level. Weight in a distant band can pull a mark far out, and the centre too.", "The shares of the highest filled and the lowest empty state are means over any states that are degenerate with them. Those within 0.3 eV can differ, since a flatter band nearby can outweigh that state.", "The rest of the states lies in shells that aren't named, such as most elements' outer s, or in no orbital, as between the atoms. Most metals' empty p shells aren't projected on, so their neighbours' counts and shares take in part of that weight.", "The empty d shell of Cs isn't projected on, so the other atoms' shares take in part of that weight.", "The d shell of Ce is wide enough to take in part of the neighbours' states, so its weight in the filled states can be too high.", "These states are calculated without spin–orbit coupling, which would split Ce 4f, Cs 5p, Pb 6p and Se 4p.", "The remaining notes are on the crystal's structure and ground state.", "r²SCAN leaves the 4f electron of trivalent Ce at the Fermi level, which can make an insulator a metal. A partly filled 4f shell has several states in r²SCAN, and a calculation can end in one that is up to 0.1 eV per atom above the lowest.", "Without spin–orbit coupling, the gap in r²SCAN+rVV10 of a compound of Pb, Bi or Po can be far wider than the real one, as it is in PbTe and Bi₂Te₃.", "With spin–orbit coupling a gap in r²SCAN+rVV10 is usually too narrow, so it needn't be nearer the real one than the gap without."], "caution": "The crystal's structure or ground state is in some doubt; see the notes after the results.", "values": {"filled_shells": {"Cs 5p": {"electrons_per_atom": 6.0, "centre_eV": -8.52, "lower_mark_eV": -9.0, "upper_mark_eV": -8.1}, "Pb 6s": {"electrons_per_atom": 1.9, "centre_eV": -6.65, "lower_mark_eV": -8.8, "upper_mark_eV": -0.6}, "Pb 6p": {"electrons_per_atom": 1.6, "centre_eV": null, "lower_mark_eV": null, "upper_mark_eV": -1.4}, "Ce 5d": {"electrons_per_atom": 2.1, "centre_eV": null, "lower_mark_eV": null, "upper_mark_eV": -1.0}, "Ce 4f": {"electrons_per_atom": 1.0, "centre_eV": -0.93, "lower_mark_eV": -1.7, "upper_mark_eV": -0.2}, "Se 4p": {"electrons_per_atom": 4.7, "centre_eV": -1.63, "lower_mark_eV": -3.0, "upper_mark_eV": -0.6}}, "shares_within_0.3_eV_of_the_valence_band_top_percent": {"Se 4p": 65, "Pb 6s": 14, "Ce 4f": 13, "Ce 5d": 5, "the rest": 3}, "shares_within_0.3_eV_of_the_conduction_band_bottom_percent": {"Ce 4f": 97, "Se 4p": 2, "the rest": 1}, "shares_of_the_highest_filled_state_percent": {"Se 4p": 61, "Ce 4f": 23, "Pb 6s": 14, "the rest": 2}, "shares_of_the_lowest_empty_state_percent": {"Ce 4f": 99, "the rest": 1}}, "structure": {"cell": {"a": 7.611, "b": 4.375, "c": 8.603, "beta": 106.71}, "sites": [["Cs", "1a", 0, 0, 0], ["Cs", "1e", 0.5, 0.5, 0], ["Pb", "1f", 0, 0.5, 0.5], ["Ce", "1g", 0.5, 0, 0.5], ["Se", "2m", 0.2538, 0, 0.6917], ["Se", "2n", 0.2869, 0.5, 0.3123]], "relaxed_in": "r²SCAN+rVV10", "starting_structure": "a calculated one from the Alexandria database"}, "ground_state": {"method": "r²SCAN+rVV10", "program": "our DFT code", "energy_above_hull_meV_per_atom": 11, "magnetic_order": "none"}, "notes_on_the_results": {"notes": ["Part of Pb 6p lies far down, among the s bands, which pull its lower mark down to −11.2 eV, and can pull its centre too, which comes out at −3.20 eV, so neither is given as a value.", "Part of Ce 5d lies far down, among the s bands, which pull its lower mark down to −11.6 eV, and can pull its centre too, which comes out at −3.02 eV, so neither is given as a value.", "The highest energy at which Cs 5p holds most of the states is −8.09 eV, and the next band begins 0.55 eV above that.", "The remaining notes are on the crystal's structure and ground state.", "Its Ce comes out tetravalent, with no moment, which is doubtful in a compound without N, O, F or Cl: in our tests Ce was trivalent in all 30 such compounds that had a gap and a measured structure, though most of their formulas ask for that. So the real crystal, if it exists, may have moments on Ce, and then a narrower gap or none, whatever the method's usual error."]}, "run_times": {"this_property": ["Our DFT code, r²SCAN+rVV10 single point with density of states (8 atoms, 112 k-points, 728-point k-mesh for the density of states): 20 s on 16 vCPUs (AMD EPYC)."]}}